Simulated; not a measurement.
{"material": "amorphous Zn₇₇Al₁₆Sn₇ oxide", "family": "amorphous oxide semiconductors", "design": {"base": "Zn", "second": "Al", "second_percent": 16, "third": "Sn", "third_percent": 7, "fourth": null, "fourth_percent": 0}, "nominal_atomic_percent": {"Al": 7.44, "O": 53.49, "Sn": 3.26, "Zn": 35.81}, "method": "One cell of this glass, which learned potentials quenched from the melt and DFT then relaxed. One cell's values scatter about the glass's. Springs kept the hot anions from pairing. So fast a quench leaves more disorder than a real glass has, and the composition may really crystallise or unmix. VASP then calculated the cells in r²SCAN+rVV10 at one k-point, without spin. A cell counts as relaxed if no force is over 0.15 eV/Å. A learned potential proposes how the ions follow a strain or a field, and directions in which it slides are pinned. That can leave one cell's modulus a fifth too high. The moduli are Voigt's averages, an upper bound. Neighbours are counted within 1.32 times the cation's usual distance to its three nearest anions, and their means are over the cations. The mean bond length averages each kind of bond's median. The formation energy is from the elements' crystals and molecules, whose runs had their own cutoff and k-meshes, with no correction. The electrons' responses are plain r²SCAN's. ε∞ is from our DFT code, by perturbation theory on a 3×3×3 mesh, with the cells as VASP had relaxed them. The ions' part of κ is VASP's, with Born charges from a finite field at one k-point. The spectrum is VASP's, of independent electrons on a 3×3×3 mesh, with the empty bands raised by HSE06's shift. Tauc's line is fitted where α is 30,000 to 200,000 per cm, and no gap is given where it ends well below the cells' lowest transitions. The index is at 633 nm, from our DFT code's ε∞, with that spectrum's dispersion.", "check_against_measurements": {"summary": "Against measurements on dense films and bulk glasses of oxides and oxynitrides, this method's mean error, and its root-mean-square error in a change, were: density 1% low and 5% (45 cases); Young's modulus 18% low and 21% (29 cases); index 1% high and 3% (34 cases); dielectric constant κ 3% low and 37% (76 cases); Tauc gap 13% low and 23% (31 cases, and 1 with no value). Over amorphous materials of all sorts, they were 1% high and 2% for 50 bond lengths, and 1% high and 13% for 53 coordination numbers. No formation energy or thermal conductivity was compared. Those cases had ε∞ from VASP's finite field at one k-point, so the index and κ with our DFT code's ε∞ haven't been compared with measurements.", "properties": {"density": {"bar": "met", "least_change_taken_as_resolved": "12%"}, "Young's modulus": {"bar": "missed, with an error in a change of 21% (23% among films), against a bar of 11% and 64% for predicting no change", "least_change_taken_as_resolved": "26%"}, "refractive index": {"bar": "missed, with an error in a change of 4.1% among films, against a bar of 3.5% and 19% for predicting no change", "least_change_taken_as_resolved": "7%"}, "dielectric constant κ": {"bar": "missed, with an error in a change of 37% (45% among films), against a bar of 15% and 90% for predicting no change", "least_change_taken_as_resolved": "57%"}, "mean bond length": {"bar": "missed, with an error in a change of 2.7% among films, against a bar of 2% and 22% for predicting no change", "least_change_taken_as_resolved": "4%"}, "mean coordination number": {"bar": "missed, with an error in a change of 13% (15% among films), against a bar of 10% and 69% for predicting no change", "least_change_taken_as_resolved": "17%"}}}, "atoms_in_the_cell": {"Al": 6, "O": 53, "Sn": 4, "Zn": 36}, "density_g_per_cm3": 5.443, "youngs_modulus_gpa": 89.67, "mean_coordination": 4.391, "mean_bond_length_angstrom": 1.965, "formation_energy_ev_per_atom": -1.824, "static_dielectric_constant": 13.433, "refractive_index": 2.049, "bulk_modulus_gpa": 106.364, "shear_modulus_gpa": 32.979, "electronic_dielectric_constant": 4.004, "hse06_gap_between_levels_at_gamma_ev": 2.801, "failures": [], "structure_from_the_learned_potential": {"cubic_cell_side_angstrom": 10.582, "positions_angstrom": {"Al": [[1.862, 4.229, 5.748], [3.68, 2.009, 7.363], [3.596, 3.067, 9.984], [4.97, 7.073, 1.889], [5.976, 0.219, 5.495], [0.157, 9.35, 7.531]], "O": [[5.709, 4.423, 5.476], [1.816, 8.698, 7.044], [10.386, 0.6, 7.762], [1.605, 6.232, 9.515], [1.85, 5.683, 1.602], [7.486, 10.335, 6.235], [4.011, 6.54, 6.908], [4.881, 9.425, 5.838], [6.831, 7.279, 5.619], [2.727, 4.719, 4.27], [4.96, 2.622, 8.525], [7.459, 3.538, 2.431], [3.289, 3.579, 6.596], [5.263, 1.698, 6.169], [9.617, 6.126, 10.545], [2.572, 2.046, 8.848], [0.678, 2.972, 5.629], [2.182, 3.277, 0.627], [4.57, 9.456, 8.797], [4.844, 2.502, 0.607], [0.414, 8.672, 1.358], [8.123, 9.001, 0.44], [5.975, 8.329, 2.742], [3.629, 7.944, 0.982], [8.497, 6.617, 2.66], [3.969, 7.027, 3.577], [10.106, 3.878, 1.841], [8.268, 2.813, 7.29], [0.15, 10.217, 5.376], [4.744, 5.266, 1.807], [5.942, 0.497, 3.699], [9.76, 8.031, 6.841], [0.77, 1.077, 3.064], [7.49, 3.237, 10.362], [10.358, 1.24, 0.228], [7.371, 0.47, 9.101], [8.678, 9.245, 3.464], [6.862, 7.963, 8.306], [2.784, 0.827, 6.337], [3.646, 2.279, 3.306], [6.174, 7.078, 0.329], [5.675, 10.396, 0.666], [8.641, 1.836, 4.67], [8.395, 0.931, 2.109], [4.038, 4.805, 9.66], [10.271, 3.569, 9.531], [0.12, 9.137, 9.254], [8.97, 5.087, 5.113], [1.154, 5.592, 6.536], [2.735, 9.599, 3.787], [2.882, 0.227, 1.152], [0.629, 7.307, 4.191], [6.983, 5.029, 7.987]], "Sn": [[0.583, 4.791, 0.294], [6.556, 9.341, 9.724], [8.917, 2.522, 0.993], [9.653, 0.367, 3.824]], "Zn": [[3.182, 6.221, 0.122], [0.316, 7.551, 10.178], [10.237, 6.491, 5.755], [9.834, 9.946, 0.2], [7.133, 1.989, 3.47], [7.425, 7.683, 3.877], [6.378, 6.204, 9.278], [8.42, 0.882, 7.5], [9.379, 3.273, 5.738], [2.452, 0.928, 4.093], [2.095, 6.399, 3.38], [4.533, 3.039, 4.81], [10.004, 7.885, 2.782], [6.359, 3.106, 7.126], [4.519, 8.86, 4.002], [6.164, 1.743, 9.879], [1.442, 1.548, 1.306], [8.831, 4.788, 3.146], [0.631, 1.863, 9.082], [4.543, 1.065, 1.962], [7.981, 8.544, 6.664], [4.271, 4.841, 7.782], [3.136, 4.07, 2.322], [0.88, 1.232, 6.272], [6.033, 4.025, 1.171], [8.537, 4.051, 8.815], [3.807, 9.684, 10.51], [7.296, 5.459, 6.044], [5.398, 7.876, 6.957], [2.162, 9.13, 1.963], [3.44, 9.759, 7.212], [2.088, 6.791, 7.674], [1.478, 8.817, 5.059], [8.128, 7.031, 0.793], [7.11, 9.876, 2.084], [4.394, 5.823, 5.006]]}}, "structure_relaxed_by_dft": {"cubic_cell_side_angstrom": 10.54, "positions_angstrom": {"Al": [[1.862, 4.207, 5.711], [3.674, 1.994, 7.331], [3.61, 3.048, 9.938], [4.939, 7.074, 1.875], [5.944, 0.224, 5.469], [0.175, 9.32, 7.494]], "O": [[5.676, 4.406, 5.452], [1.814, 8.654, 6.994], [10.335, 0.597, 7.752], [1.587, 6.185, 9.474], [1.84, 5.667, 1.594], [7.473, 10.302, 6.163], [3.982, 6.524, 6.864], [4.86, 9.395, 5.807], [6.8, 7.243, 5.601], [2.726, 4.713, 4.249], [4.942, 2.587, 8.516], [7.447, 3.533, 2.428], [3.273, 3.556, 6.57], [5.239, 1.691, 6.162], [9.539, 6.058, 10.454], [2.575, 2.01, 8.815], [0.693, 2.946, 5.539], [2.186, 3.274, 0.602], [4.555, 9.402, 8.743], [4.827, 2.5, 0.634], [0.396, 8.611, 1.342], [8.117, 8.946, 0.423], [5.957, 8.314, 2.714], [3.597, 7.927, 0.966], [8.448, 6.569, 2.642], [3.95, 7.021, 3.548], [10.093, 3.858, 1.837], [8.256, 2.806, 7.281], [0.129, 10.158, 5.399], [4.742, 5.271, 1.792], [5.881, 0.508, 3.677], [9.715, 7.982, 6.882], [0.749, 1.053, 3.071], [7.457, 3.226, 10.322], [10.311, 1.238, 0.245], [7.344, 0.435, 9.059], [8.633, 9.191, 3.459], [6.835, 7.902, 8.266], [2.765, 0.834, 6.289], [3.612, 2.286, 3.29], [6.123, 7.102, 0.306], [5.662, 10.372, 0.651], [8.599, 1.855, 4.656], [8.351, 0.921, 2.113], [4.056, 4.799, 9.608], [10.248, 3.546, 9.472], [0.236, 9.133, 9.225], [8.941, 5.074, 5.107], [1.141, 5.541, 6.528], [2.719, 9.581, 3.758], [2.855, 0.232, 1.138], [0.61, 7.273, 4.183], [6.925, 4.986, 7.959]], "Sn": [[0.593, 4.767, 0.272], [6.528, 9.265, 9.695], [8.879, 2.512, 1.001], [9.593, 0.356, 3.841]], "Zn": [[3.174, 6.204, 0.109], [0.275, 7.511, 10.113], [10.192, 6.474, 5.76], [9.812, 9.907, 0.185], [7.085, 1.991, 3.46], [7.379, 7.634, 3.859], [6.285, 6.156, 9.242], [8.382, 0.873, 7.472], [9.36, 3.267, 5.739], [2.427, 0.947, 4.109], [2.081, 6.387, 3.362], [4.523, 3.021, 4.782], [9.953, 7.833, 2.765], [6.349, 3.078, 7.136], [4.499, 8.856, 3.966], [6.145, 1.698, 9.878], [1.437, 1.563, 1.329], [8.841, 4.758, 3.152], [0.645, 1.839, 9.064], [4.518, 1.048, 1.975], [7.946, 8.515, 6.642], [4.262, 4.82, 7.72], [3.13, 4.071, 2.306], [0.857, 1.239, 6.276], [6.024, 4.023, 1.164], [8.516, 4.071, 8.795], [3.775, 9.663, 10.446], [7.261, 5.423, 6.02], [5.366, 7.859, 6.935], [2.135, 9.091, 1.947], [3.417, 9.728, 7.175], [2.076, 6.766, 7.644], [1.481, 8.783, 5.018], [8.084, 6.977, 0.781], [7.109, 9.831, 2.06], [4.379, 5.816, 4.967]]}}, "run_times": ["r²SCAN response to a field in our DFT code, 4 runs (99 to 101 atoms): 24 to 28 s each on one H100."]}